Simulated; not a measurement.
{"material": "amorphous Ta₇₉La₂₁ oxide", "family": "amorphous high-κ oxides", "design": {"base": "Ta", "second": "La", "second_percent": 21, "third": null, "third_percent": 0, "fourth": null, "fourth_percent": 0, "nitrogen": 0}, "nominal_atomic_percent": {"La": 6.38, "O": 69.6, "Ta": 24.01}, "method": "The learned potential PET-MAD-S 1.6 cooled 6 melts of about 99 atoms (starting temperature 4300 to 4500 K) at 96 to 98 K/ps, with its pressure corrected to DFT's, to 45% of their starting temperature, and then to 300 K in a few ps. r²SCAN+rVV10 then relaxed each glass's atoms and volume at 0 K. Springs kept the hot anions from pairing. So fast a quench leaves more disorder than a real glass has, and the composition may really crystallise or unmix. VASP then calculated the cells in r²SCAN+rVV10 at one k-point, without spin. A cell counts as relaxed if no force is over 0.15 eV/Å. A learned potential proposes how the ions follow a strain or a field, and directions in which it slides are pinned. That can leave one cell's modulus a fifth too high. The moduli are Voigt's averages, an upper bound. Neighbours are counted within 1.32 times the cation's usual distance to its three nearest anions, and their means are over the cations. The mean bond length averages each kind of bond's median. The formation energy is from the elements' crystals and molecules, whose runs had their own cutoff and k-meshes, with no correction. The electrons' responses are plain r²SCAN's. The spectrum is of independent electrons on a finer mesh, with the empty bands raised by HSE06's shift. Tauc's line is fitted where α is 30,000 to 200,000 per cm, and no gap is given where it ends well below the cells' lowest transitions. The index is at 633 nm, from ε∞ in a finite field, with that spectrum's dispersion.", "check_against_measurements": {"summary": "Against measurements on dense films and bulk glasses of oxides and oxynitrides, this method's mean error, and its root-mean-square error in a change, were: density 1% low and 5% (45 cases); Young's modulus 18% low and 21% (29 cases); index 1% high and 3% (34 cases); dielectric constant κ 3% low and 37% (76 cases); Tauc gap 13% low and 23% (31 cases, and 1 with no value). Over amorphous materials of all sorts, they were 1% high and 2% for 50 bond lengths, and 1% high and 13% for 53 coordination numbers. No formation energy or thermal conductivity was compared.", "properties": {"density": {"bar": "met", "least_change_taken_as_resolved": "12%"}, "Young's modulus": {"bar": "missed, with an error in a change of 21% (23% among films), against a bar of 11% and 64% for predicting no change", "least_change_taken_as_resolved": "26%"}, "refractive index": {"bar": "missed, with an error in a change of 4.1% among films, against a bar of 3.5% and 19% for predicting no change", "least_change_taken_as_resolved": "7%"}, "dielectric constant κ": {"bar": "missed, with an error in a change of 37% (45% among films), against a bar of 15% and 90% for predicting no change", "least_change_taken_as_resolved": "57%"}, "Tauc gap": {"bar": "missed, with an error in a change of 23%, against a bar of 9% and 39% for predicting no change", "least_change_taken_as_resolved": "26%"}, "mean bond length": {"bar": "missed, with an error in a change of 2.7% among films, against a bar of 2% and 22% for predicting no change", "least_change_taken_as_resolved": "4%"}, "mean coordination number": {"bar": "missed, with an error in a change of 13% (15% among films), against a bar of 10% and 69% for predicting no change", "least_change_taken_as_resolved": "17%"}}}, "density_g_per_cm3": {"mean": 7.441, "standard_error": 0.085, "cells": 6}, "youngs_modulus_gpa": {"mean": 86.737, "standard_error": 5.438, "cells": 6}, "refractive_index": {"mean": 2.082, "standard_error": 0.017, "cells": 4}, "static_dielectric_constant": {"mean": 19.153, "standard_error": 0.865, "cells": 4}, "tauc_gap_ev": {"mean": 4.868, "standard_error": 0.078, "cells": 4}, "mean_coordination": {"mean": 6.072, "standard_error": 0.045, "cells": 6}, "mean_bond_length_angstrom": {"mean": 2.108, "standard_error": 0.004, "cells": 6}, "formation_energy_ev_per_atom": {"mean": -3.195, "standard_error": 0.008, "cells": 6}, "reuss_lower_bound_on_youngs_modulus_gpa": 73.655, "neighbours": {"La": {"O": {"number": 7.526, "median_distance_angstrom": 2.512}}, "O": {"La": {"number": 0.694, "median_distance_angstrom": 2.512}, "Ta": {"number": 1.959, "median_distance_angstrom": 1.965}}, "Ta": {"O": {"number": 5.683, "median_distance_angstrom": 1.965}}}, "spectrum": {"note": "Near and below the gap it includes the defect states that so fast a quench leaves.", "photon_energy_ev": [3.9, 4.4, 4.9, 5.4, 5.9, 6.4, 6.9, 7.4, 7.9], "epsilon_2": [0.0, 0.0, 0.06, 0.764, 2.779, 4.562, 5.282, 5.288, 4.867]}, "notes_on_the_results": {"remarks": ["HSE06's highest filled and lowest empty levels at Γ, which may be a defect's, lie 4.77, 4.81, 5.07, 4.76 eV apart in the cells. It puts the six levels on each side of the gap 1.07 eV further apart, on average, than r²SCAN does.", "Tauc's line is fitted to the cells' mean r²SCAN spectrum of independent electrons, raised by that much, where α is 30,000 to 200,000 cm⁻¹. α first reaches 10,000 cm⁻¹ at 5.00 eV and 100,000 cm⁻¹ at 5.50 eV.", "The cells' own indices are 2.046, 2.105, 2.062, 2.115, and those cells' mean density is 7.416 g/cm³."]}, "run_times": ["melt and quench on the learned potential PET-MAD-S 1.6 (with VASP's single points, to correct its pressure), 6 runs (98 to 99 atoms): 5,753 to 19,646 s each on 4 vCPUs (AMD EPYC).", "r²SCAN+rVV10 relaxation in VASP, 6 runs (98 to 99 atoms): 808 to 2,446 s each on 16 vCPUs (AMD EPYC, Intel Xeon).", "r²SCAN response to a field in VASP, 4 runs (98 to 99 atoms): 2,700 to 4,158 s each on 16 vCPUs (AMD EPYC, Intel Xeon).", "r²SCAN+rVV10 force constants in VASP, 4 runs (98 to 99 atoms): 918 to 1,286 s each on 16 vCPUs (AMD EPYC).", "r²SCAN+rVV10 elastic constants in VASP, 6 runs (98 to 99 atoms): 1,095 to 2,349 s each on 16 vCPUs (AMD EPYC, Intel Xeon).", "HSE06 levels in VASP, 4 runs (98 to 99 atoms): 361 to 589 s each on 16 vCPUs (AMD EPYC).", "r²SCAN optical spectrum in VASP, 4 runs (98 to 99 atoms): 1,024 to 1,320 s each on 16 vCPUs (AMD EPYC)."]}